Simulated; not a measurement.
{"formula": "Sr2ScGaS5", "space_group": "Cmc2_1", "property": "spontaneous polarisation and its reversal", "method": {"name": "r²SCAN, by the Berry phase along a path from a relaxed non-polar structure, at 0 K", "program": "The DFT code, with our own scripts for that structure, the path, the branch and the barrier", "known_error": "In our tests on 22 ferroelectric phases, the polarisation at 0 K was typically 28% from the one measured at finite temperature and usually too high, by half or more in all five with barriers under 5 meV per atom. At worst it was 6.6 times the measured one in SrBi₂Ta₂O₉ and 3.5 times in Sn₂P₂S₆, or 1.9 and 2.3 times other published values, which we took up only after seeing those misses. No measurement tests the barrier or the field."}, "notes": ["The polarisation is the change from the reference, a non-polar structure halfway to the reversed crystal, on the one branch that the Berry phase follows over 6 points of a path from there to the crystal, which are interpolated and not relaxed. It is the charge that this route carries, and one that moves other atoms, or turns whole molecules, can give another size or the opposite sign.", "The reference was relaxed with its symmetry held, and is given with its own axes, origin and order of sites.", "The reference is the top of the path. Another route could be easier.", "The ideal field comes from the path's steepest slope of the energy against the polarisation, with the whole crystal turning over at once. Real crystals switch at far lower fields, by moving the walls between domains, if they don't break down first.", "The search went on to far references, which take a large shear, or a shift of over 1.2 Å for some atom or 0.56 Å as a root mean square.", "Of three far references that were found, DFT was given only the one that a learned potential, PET-OMat, chose after relaxing each itself. No value here is the potential's.", "References were sought only in the crystal's primitive cell. An antipolar order that needs a larger cell wasn't tried, and could lie far lower, even below the crystal.", "The remaining notes are on the crystal's structure and ground state.", "The gap in r²SCAN is typically 20 to 30% too narrow, by our tests."], "values": {"spontaneous_polarisation_μC_per_cm2": 33.7, "switching_barrier_upper_bound_meV_per_atom": 176, "polar_well_depth_upper_bound_meV_per_atom": 176, "ideal_switching_field_upper_bound_MV_per_cm": 87.5, "its_components_along_the_axes_μC_per_cm2": {"c": 33.7}, "quanta_between_branches_μC_per_cm2": {"c": 47.6}, "shifts_along_the_polarisation_Å": {"Sr1": 0.33, "Sr2": 0.2, "Sc": -0.04, "Ga": 1.07, "S1": -0.22, "S2": -0.03, "S3": 0.07, "S4": 0.22, "S5": -0.05}, "reference_band_gap_eV": 0.78, "reference_energy_above_the_crystal_meV_per_atom": 176, "reference_structure": {"space_group": "Cmcm", "cell": {"a": 3.923, "b": 18.409, "c": 11.812}, "sites": [["Sr", "8f", 0, 0.3972, 0.0628], ["Sc", "4c", 0, 0.7257, 0.25], ["Ga", "4c", 0, 0.0933, 0.25], ["S", "4a", 0, 0, 0], ["S", "4c", 0, 0.5325, 0.25], ["S", "4c", 0, 0.8529, 0.25], ["S", "8f", 0, 0.1889, 0.1112]]}}, "structure": {"cell": {"a": 3.861, "b": 17.436, "c": 12.265}, "sites": [["Sr", "4a", 0, 0.1177, 0], ["Sr", "4a", 0, 0.1299, 0.3634], ["Sc", "4a", 0, 0.2101, 0.6566], ["Ga", "4a", 0, 0.4404, 0.2476], ["S", "4a", 0, 0.0502, 0.6421], ["S", "4a", 0, 0.2919, 0.0191], ["S", "4a", 0, 0.3131, 0.3046], ["S", "4a", 0, 0.3509, 0.678], ["S", "4a", 0, 0.4989, 0.9062]], "relaxed_in": "r²SCAN", "starting_structure": "a calculated one from the Alexandria database"}, "ground_state": {"method": "r²SCAN", "program": "dft", "energy_above_hull_meV_per_atom": 13, "magnetic_order": "none"}, "notes_on_the_results": {"notes": ["The shifts of the crystal's sites run from the reference to the crystal, and are measured from the mean of the S atoms. The largest shift in any direction is 1.22 Å, of Ga.", "The path has a gap at every point that was calculated.", "A far one, in space group C2/c, lies 301 meV per atom above the crystal. It gives no polarisation, since it has no gap, or one under 0.15 eV, in r²SCAN (whose gaps are usually too narrow)."]}, "run_times": {"this_property": ["r²SCAN relaxation (18 atoms, 24 k-points, 10 steps): 39 s on 4 vCPUs (AMD EPYC).", "r²SCAN relaxation, 4 runs (18 atoms): from 7 s (81 k-points, 2 steps) to 30 s (240 k-points, 4 steps) on 16 vCPUs (AMD EPYC), summing to 72 s.", "r²SCAN single point (18 atoms, 120 k-points): 25 s on 4 vCPUs (AMD EPYC).", "r²SCAN single point (18 atoms, 240 k-points): 19 s on 16 vCPUs (AMD EPYC).", "r²SCAN single point with band energies, 2 runs (18 atoms, 81 k-points): 8 s (bands at 13 k-points) and 16 s (bands at 86 k-points) on 16 vCPUs (AMD EPYC).", "r²SCAN single point with band energies, 2 runs (18 atoms, 81 k-points, bands at 7 k-points): 19 to 20 s each on 4 vCPUs (AMD EPYC).", "r²SCAN single point with Berry-phase polarisation, 6 runs (18 atoms, 147 k-points): 11 to 14 s each on 16 vCPUs (AMD EPYC), summing to 77 s.", "The learned potential PET-OMat, screening of polarisation-switching paths (18 atoms, 3 paths): 27 s on 4 vCPUs (AMD EPYC).", "Together these used 60 vCPU-minutes."]}}